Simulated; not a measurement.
{"formula": "Ni12PtGe3", "space_group": "P4/mmm", "property": "magnetocrystalline anisotropy and orbital moments", "method": {"name": "r²SCAN with spin–orbit coupling, in the projected form, by second variation, summed by tetrahedra, without the spins' canting", "program": "dft", "known_error": "On 20 ferromagnetic metals in our tests, given their measured structures and orders, it had the measured easy direction for 16 and the anisotropy constant within a factor of two for 10, but another order can reverse its sign. r²SCAN has no unique form for spins that can tilt. On 60 random magnets with small cells, in the DFT code but with smearing, older PAW data and coarser k-meshes, the spin–orbit part in its multicollinear form, which we trust less, differed from the projected form's by a median of 21%, and had the other sign for 6."}, "notes": ["With so heavy an element, second variation can be a third off a self-consistent result.", "The anisotropy is for 0 K, and includes the dipolar energy. We haven't tested the orbital moments against measurements.", "An element's sites are numbered as they come in the structure.", "The remaining notes are on the crystal's structure and ground state.", "r²SCAN can give a metal moments that are too large, or that the real one lacks, and can choose the wrong order."], "caution": "The crystal's structure or ground state is in some doubt; see the notes after the results.", "structure": {"cell": {"a": 3.565, "c": 14.179}, "sites": [["Ni", "1a", 0, 0, 0], ["Ni", "1b", 0, 0, 0.5], ["Ni", "2g", 0, 0, 0.2537], ["Ni", "4i", 0, 0.5, 0.1298], ["Ni", "4i", 0, 0.5, 0.3763], ["Pt", "1c", 0.5, 0.5, 0], ["Ge", "1d", 0.5, 0.5, 0.5], ["Ge", "2h", 0.5, 0.5, 0.2526]], "relaxed_in": "r²SCAN", "starting_structure": "a calculated one from the Alexandria database"}, "values": {"anisotropy_constant_MJ_per_m3": -5.45, "anisotropy_energy_meV_per_magnetic_atom": -1.0, "easy_plane_at_right_angles_to": "c", "direction_is_clear_of_the_k_point_error": true, "field_that_turns_it_out_of_the_plane_T": 51, "spin_magnetisation_T": 0.27, "orbital_moments_μB": {"spins along c": {"Ni1": -0.019, "Ni2": 0.004, "Ni3": 0.017, "Ni4": 0.033, "Ni5": 0.006, "Pt": 0.141}, "spins along a": {"Ni1": 0.033, "Ni2": 0.011, "Ni3": 0.028, "Ni4": 0.008, "Ni5": 0.006, "Pt": 0.179}}}, "ground_state": {"method": "r²SCAN", "program": "dft", "energy_above_hull_meV_per_atom": 34, "magnetic_order": "ferromagnetic", "kind_of_order_is_decided_in_this_method": false}, "notes_on_the_results": {"notes": ["Spin–orbit coupling is added to the collinear state by second variation. In r²SCAN the spin moments within atomic spheres are Ni1 0.68, Ni2 0.16, Ni3 0.34, Ni4 0.57, Ni5 0.11, Pt 0.34 μB. The magnetic atoms are taken to be those of Ni1, Ni4 and Pt.", "The spins lie in the plane at right angles to c. Along c they cost 1.02 meV per magnetic atom more, so K = −5.45 MJ/m³, to within about 0.26 from the k-points and how they are summed.", "In meV per magnetic atom, the energy along a less that along c is made of −0.92 from spin–orbit coupling in second variation with smearing, −0.10 from removing the smearing and +0.00 from the dipolar fields between the atoms (without a sample's shape). Half the change in each element's spin–orbit energy is Ni +0.13, Pt −1.06, Ge +0.00. That splits what two elements cause together equally between them, and would add up to the first part if second order were exact.", "Orbital moments are means over a site's atoms, projected on orthogonalised (Löwdin) atomic orbitals, in second variation, and positive where parallel to the atom's spin.", "As a magnet it has no easy axis, and so no magnetic hardness.", "The dipolar part is summed over the spin density of the run without spin–orbit coupling. It leaves out each atom's field on itself, taking an atom to be all the points that lie nearest to it.", "In its projected form, r²SCAN sees the spin density only along the direction that is being tested, so a tilt of the spins away from that direction has no exchange field. Symmetry lets the spins cant when they lie along some of these directions. The projected form leaves out the energy of that canting, which can exceed the whole anisotropy, and reverse its sign.", "The finest k-mesh has 2,904 points. The directions' energies are summed on it by tetrahedra, which have no smearing but converge more slowly with the k-mesh. The density, the spin and orbital moments and the elements' shares have a Gaussian smearing of 0.1 eV. The PAW data and the cutoff, of 627 eV, are the defaults of the DFT code.", "The remaining notes are on the crystal's structure and ground state.", "The magnetic order is undecided, since the lowest states are too close to rank with confidence."]}, "run_times": {"this_property": ["r²SCAN single point (16 atoms, 363 k-points, spin-polarised): 69 s on 8 vCPUs (Intel Xeon).", "NumPy and SciPy, dipolar sum over the spin density: 11 s on 8 vCPUs (Intel Xeon).", "r²SCAN single point with force-theorem magnetic anisotropy, continued from the converged state (16 atoms, 363 k-points, 2,904-point k-mesh for the non-self-consistent bands, spin-polarised): 13 min on 8 vCPUs (Intel Xeon).", "Together these used 1.9 vCPU-hours."]}}